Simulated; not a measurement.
{"formula": "Fr2LiH3", "space_group": "Cmcm", "property": "electric field gradients and quadrupole couplings", "method": {"name": "r²SCAN+rVV10", "program": "dft", "known_error": "In our tests on 74 crystals, 83 quadrupole couplings of various elements lay typically 10% from the measured ones, and within 25% four times in five, though small ones can be far off."}, "notes": ["The gradients are for atoms at rest. Vzz is the tensor's principal value of largest size. A coupling is the size of eQVzz/h, for the isotope's tabulated quadrupole moment Q (Stone, IAEA, INDC(NDS)-0833, 2021). A site's number counts its element's sites in the structure's order.", "We haven't compared a gradient at Fr with measurement, so the known error doesn't cover it.", "Our tests had no ²H.", "The values leave out spin–orbit coupling.", "The remaining notes are on the crystal's structure and ground state.", "Nearly all the compounds of Fr from which the hull is built are copies of like elements' compounds, so a missing competing phase is likelier than usual.", "The gap in r²SCAN+rVV10 is typically 20 to 30% too narrow, by our tests."], "structure": {"cell": {"a": 14.138, "b": 6.626, "c": 6.281}, "sites": [["Fr", "8g", 0.1492, 0.2428, 0.25], ["Li", "4c", 0, 0.8284, 0.25], ["H", "4a", 0, 0, 0], ["H", "8g", 0.123, 0.7078, 0.25]], "relaxed_in": "r²SCAN+rVV10", "starting_structure": "a guess, made by putting other elements into another crystal's structure, with its cell estimated from like compounds, by learned potentials and a fit to DFT's volumes"}, "values": {"sites": {"Fr": {"Vzz_1e21_V_per_m2": 13.8, "asymmetry": 0.27}, "Li": {"Vzz_1e21_V_per_m2": -0.123, "asymmetry": 0.57, "Vzz_axis": "along a", "isotope": "7Li", "quadrupole_coupling_size_MHz": 0.119, "highest_NQR_line_MHz": 0.062}, "H1": {"Vzz_1e21_V_per_m2": 0.25, "asymmetry": 0.11, "isotope": "2H", "quadrupole_coupling_size_MHz": 0.018, "highest_NQR_line_MHz": 0.014}, "H2": {"Vzz_1e21_V_per_m2": 0.165, "asymmetry": 0.16, "isotope": "2H", "quadrupole_coupling_size_MHz": 0.011, "highest_NQR_line_MHz": 0.009}}}, "ground_state": {"method": "r²SCAN+rVV10", "program": "dft", "energy_above_hull_meV_per_atom": 20, "magnetic_order": "none"}, "run_times": {"this_property": ["r²SCAN+rVV10 single point with electric field gradients (12 atoms, 128 k-points): 36 s on 4 vCPUs (Intel Xeon)."]}}